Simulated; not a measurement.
{"formula": "MgNi3C", "space_group": "Pm-3m", "property": "relaxed structure and ground state", "method": {"name": "HSEsol", "program": "dft", "in_general": "The crystal is relaxed with density functional theory in a plane-wave PAW code, using HSEsol, a hybrid of PBEsol with a quarter of exact exchange at short range, with spin. DFT starts from a learned potential's guess (PET-MAD or PET-OMat) where that lies near the starting structure, and from the starting structure too where the guess goes far. A few collinear magnetic orders are tried wherever a moment survives, and the relaxation keeps the starting symmetry unless such an order lowers it. All this is at 0 K, for perfectly ordered crystals, without zero-point energy, spin–orbit coupling, a Hubbard U or long-range dispersion forces. Here r²SCAN relaxes each crystal first and searches its magnetic orders. HSEsol then relaxes it again on a coarser k-mesh, and its energy is corrected to the usual mesh by the change that r²SCAN shows between the two. In HSE06, where we tested it, that leaves an error of about 2 meV per atom in an insulator, and up to 20 in a metal. Where both functionals give a crystal no moments and a gap of over 0.15 eV, and r²SCAN shows that the coarser mesh displaces its structure, that is corrected in the same way.", "caveats": ["Elemental Ni's magnetic order and energy are in doubt, since its d orbitals have several states. In our tests in HSE06, a ferromagnet of lower symmetry lay 0.05 eV per atom below the cubic one that was compared.", "HSEsol keeps HSE06's screening length, which HSE06's authors chose partly by its agreement with 13 solids' measured band gaps."]}, "notes": ["HSEsol began from r²SCAN's result, and ran on a coarser k-mesh. Its energy is corrected to the usual mesh by the change that r²SCAN shows between the two, which in a metal leaves it uncertain by 5 to 20 meV per atom.", "Elemental Ni's magnetic order and energy are in doubt, since its d orbitals have several states. In our tests in HSE06, a ferromagnet of lower symmetry lay 0.05 eV per atom below the cubic one that was compared."], "values": {"volume_Å3_per_atom": 10.51, "density_g_per_cm3": 6.71, "formation_energy_eV_per_atom": -0.159, "band_gap_eV": 0.0, "magnetic_order": "ferromagnetic", "net_spin_moment_μB_per_formula_unit": 0.84, "largest_atomic_spin_moment_μB": 0.25}, "structure": {"cell": {"a": 3.745}, "sites": [["Mg", "1a", 0, 0, 0], ["Ni", "3c", 0, 0.5, 0.5], ["C", "1b", 0.5, 0.5, 0.5]], "relaxed_in": "HSEsol", "starting_structure": "a calculated one from the Materials Project", "before_relaxation": {"space_group": "Pm-3m", "cell": {"a": 3.784}, "sites": [["Mg", "1a", 0, 0, 0], ["Ni", "3c", 0, 0.5, 0.5], ["C", "1b", 0.5, 0.5, 0.5]]}}, "notes_on_the_results": {"notes": ["Relaxed MgNi₃C: space group Pm-3m, 5 atoms in the primitive cell, 10.51 Å³ per atom, 6.71 g/cm³", "Neighbours: Mg has 12 Ni at 2.65 Å [cuboctahedron]. Ni has 2 C at 1.87 Å (180° apart), 4 Mg at 2.65 Å and 8 Ni at 2.65 Å. C has 6 Ni at 1.87 Å [CNi₆ octahedron]. The shortest Mg–Mg distance is 3.75 Å.", "Formation energy: −0.159 eV per atom, from hcp Mg (space group P6_3/mmc), ferromagnetic fcc Ni (space group Fm-3m) and graphite (space group P6_3/mmc).", "Magnetism: ferromagnetic, with a net moment of 0.84 μB per formula unit (μ₀M = 0.185 T). The moments within atomic spheres, whose radii are about 0.4 of each atom's shortest bond and so grow with it, are Ni 0.25, C 0.09 μB. This order is the lowest that a search in r²SCAN found from seven collinear starts. In r²SCAN itself, the best order with opposed spins lies 1.3 meV per Ni above parallel spins.", "r²SCAN had relaxed the crystal to 10.83 Å³ per atom.", "Band gap (HSEsol): none, so it is a metal."]}, "run_times": {"this_calculation": ["r²SCAN single point, 16 runs: from 3 s (5 atoms, 256 k-points) to 38 s (10 atoms, 432 k-points, spin-polarised, light settings) on 4 vCPUs, summing to 3.0 min.", "r²SCAN relaxation (5 atoms, 686 k-points, spin-polarised, 5 steps): 7 s on 4 vCPUs (AMD EPYC).", "HSEsol single point, 2 runs (5 atoms, 256 k-points): 11 s and 40 s (spin-polarised) on 16 vCPUs (AMD EPYC).", "HSEsol relaxation, 2 runs (5 atoms, 256 k-points, 5 steps): 55 s and 90 s (spin-polarised) on 16 vCPUs (AMD EPYC).", "Together these used 65 vCPU-minutes."]}}